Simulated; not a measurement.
{"formula": "CaRh2As2", "space_group": "I4/mmm", "property": "a calculation that gave no result", "of": {"calculation": "magnetocrystalline anisotropy", "settings": {"functional": "r2SCAN", "self-consistent": false}}, "method": {"name": "magnetocrystalline anisotropy, for the crystal as relaxed in r²SCAN", "program": "dft"}, "caution": "The crystal's structure or ground state is in some doubt; see the notes after the results.", "structure": {"cell": {"a": 4.156, "c": 10.433}, "sites": [["Ca", "2a", 0, 0, 0], ["Rh", "4d", 0, 0.5, 0.25], ["As", "4e", 0, 0, 0.3754]], "relaxed_in": "r²SCAN", "starting_structure": "a calculated one from the Open Quantum Materials Database"}, "ground_state": {"method": "r²SCAN", "program": "dft", "energy_above_hull_meV_per_atom": 38, "magnetic_order": "antiferromagnetic", "kind_of_order_is_decided_in_this_method": false}, "notes_on_the_results": {"notes": ["The anisotropy is not settled, since the spins' response to spin–orbit coupling could not be solved.", "The remaining notes are on the crystal's structure and ground state.", "The magnetic order is undecided, since the lowest states are too close to rank with confidence. DFT often gives a metal weak moments that the real one lacks, so this one's may not be real."]}, "run_times": {"this_calculation": ["r²SCAN single point with force-theorem magnetic anisotropy, stopped by an error (10 atoms, 200 k-points, spin-polarised): 74 s on 16 vCPUs (AMD EPYC)."]}}